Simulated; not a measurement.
{"formula": "Sr3Co2WO9", "space_group": "C2/m", "property": "orbital make-up of the electronic states", "method": {"name": "r²SCAN+U (U = 2.3 eV on Co and 3 eV on W), with Löwdin's projections of the states", "program": "our DFT code", "known_error": "In our tests on eleven compounds of Cr to Ni, VASP's U, which acts on other orbitals than our DFT code's, gave the d states 1 to 9 points more of the valence edge, in one made the lowest empty state another band's, and moved the d states' centre up by up to 0.4 eV and the anion's p down by up to 0.6 in the five where those were compared, while another choice of orbitals often changes a share by 10 to 60% of itself."}, "notes": ["Our DFT code projects the states on free atoms' orbitals, made orthogonal by Löwdin's method, and our own script averages over energy, so counts and shares are approximate.", "A shell's centre is the mean energy of the middle 80% of its filled states, over all its element's atoms, and its marks are the means around their 10% and 90% points. Its count includes its share of the bonds, so a formally empty shell has one too.", "What a shell has below the lowest energy that is counted, as in the 2s bands of N, O and F, is left out, so its count can be short.", "Energies are from the valence-band top, and states are counted down to −12 eV. A shell may have gaps between its marks, so its centre is a mean and needn't be a level. Weight in a distant band can pull a mark far out, and the centre too.", "The U lowers the filled states of the shell that it acts on and raises the empty ones, so these figures depend on its size.", "The shares of the highest filled and the lowest empty state are means over any states that are degenerate with them. Those within 0.3 eV can differ, since a flatter band nearby can outweigh that state.", "The rest of the states lies in shells that aren't named, such as most elements' outer s, or in no orbital, as between the atoms. Most metals' empty p shells aren't projected on, so their neighbours' counts and shares take in part of that weight.", "The empty d shell of Sr is projected on for the shares, and not for the counts.", "The d shell of Sr is wide enough to take in part of the neighbours' states, so its weight in the filled states can be too high.", "These states are calculated without spin–orbit coupling, which would split W 5d.", "The remaining notes are on the crystal's structure and ground state.", "In our tests on oxides, the gap in r²SCAN with a U missed measured ones by 0.5 eV on average, and was about as often too wide as too narrow.", "r²SCAN+U can choose the wrong magnetic order, or give one to a crystal that really has none."], "caution": "The crystal's structure or ground state is in some doubt; see the notes after the results.", "structure": {"cell": {"a": 9.607, "b": 16.564, "c": 5.598, "beta": 125.48}, "sites": [["Sr", "4i", 0.2609, 0, 0.7614], ["Sr", "8j", 0.2439, 0.3396, 0.7434], ["Co", "2a", 0, 0, 0], ["Co", "2d", 0, 0.5, 0.5], ["Co", "4g", 0, 0.3391, 0], ["W", "4h", 0, 0.1683, 0.5], ["O", "4i", 0.2384, 0, 0.2005], ["O", "8j", 0.0176, 0.4159, 0.2684], ["O", "8j", 0.0226, 0.0872, 0.2832], ["O", "8j", 0.0227, 0.2493, 0.2798], ["O", "8j", 0.2425, 0.168, 0.7856]], "relaxed_in": "r²SCAN+U (U = 2.3 eV on Co and 3 eV on W)", "starting_structure": "a calculated one from the Materials Project"}, "values": {"filled_shells": {"Co 3d": {"electrons_per_atom": 6.8, "centre_eV": -4.79, "lower_mark_eV": -6.8, "upper_mark_eV": -1.2}, "W 5d": {"electrons_per_atom": 3.0, "centre_eV": -4.97, "lower_mark_eV": -6.2, "upper_mark_eV": -3.4}, "O 2p": {"electrons_per_atom": 5.1, "centre_eV": -2.72, "lower_mark_eV": -5.6, "upper_mark_eV": -0.9}}, "shares_within_0.3_eV_of_the_valence_band_top_percent": {"O 2p": 77, "Co 3d": 18, "the rest": 4}, "shares_within_0.3_eV_of_the_conduction_band_bottom_percent": {"Co 3d": 78, "O 2p": 15, "W 5d": 3, "Sr 4d": 1, "the rest": 2}, "shares_of_the_highest_filled_state_percent": {"O 2p": 78, "Co 3d": 18, "Sr 4d": 1, "the rest": 4}, "shares_of_the_lowest_empty_state_percent": {"Co 3d": 77, "O 2p": 12, "W 5d": 5, "Sr 4d": 3, "the rest": 3}, "other_spins_edge_below_the_valence_band_top_eV": 0.32, "other_spins_edge_above_the_conduction_band_bottom_eV": 0.42, "top_and_bottom_have_opposite_spins": true}, "ground_state": {"method": "r²SCAN+U", "program": "our DFT code", "energy_above_hull_meV_per_atom": 16, "magnetic_order": "ferrimagnetic", "kind_of_order_is_decided_in_this_method": false}, "notes_on_the_results": {"notes": ["The remaining notes are on the crystal's structure and ground state.", "The crystal's relaxation began in space group Immm with 30 atoms in the primitive cell, and didn't keep that symmetry.", "The electrons with a U may settle in several states, and this is the lowest that a search found in this cell."]}, "run_times": {"this_property": ["Our DFT code, r²SCAN+U single point with density of states, 2 runs (30 atoms, 5×5×5 k-mesh, 11×11×11 k-mesh for the density of states, spin-polarised): 5.8 to 6.1 min each on 16 vCPUs (AMD EPYC).", "Of these, the runs added for the analysis of the shells (methods run: r²SCAN+U) used 98 vCPU-minutes.", "Of these, the runs added for the analysis of the band edges (methods run: r²SCAN+U) used 92 vCPU-minutes.", "A calculation may also rest on runs that weren't added for it."]}}